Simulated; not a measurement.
{"material": "amorphous Sn₆Se₉₄", "family": "infrared chalcogenide glasses", "design": {"base": "Se", "second": "Sn", "second_percent": 6, "third": null, "third_percent": 0, "fourth": null, "fourth_percent": 0}, "nominal_atomic_percent": {"Se": 94.0, "Sn": 6.0}, "method": "One cell of this glass, which learned potentials quenched from the melt and DFT then relaxed. One cell's values scatter about the glass's. The melts were cooled under a load, which was chosen to bring six trial glasses near their measured densities. So fast a quench leaves more disorder than a real glass has, and the composition may really crystallise or unmix. VASP then calculated the cells in r²SCAN+rVV10 at one k-point, without spin. A learned potential proposes how the ions follow a strain or a field, and directions in which it slides are pinned. That can leave one cell's modulus a fifth too high. The moduli are Voigt's averages, an upper bound. Neighbours are counted within 0.4 Å of the sum of their covalent radii but not across four-membered rings, and their means are over the atoms. The mean bond length averages each kind of bond's median. The formation energy is from the elements' crystals and molecules, with no correction. The electrons' responses are plain r²SCAN's. The spectrum is of independent electrons on a finer mesh, with the empty bands raised by HSE06's shift. Tauc's line is fitted where α is 100,000 to 400,000 per cm. The index is at 1550 nm, from that spectrum alone. The index leaves out the defects' absorption, below the Tauc gap or under 0.25 eV in r²SCAN. A nearly gapless cell's index can be a fifth from the others'.", "check_against_measurements": {"summary": "Against measurements on chalcogenide films and glasses, this method's mean error, and its root-mean-square error in a change, were: density 3% low and 4% (32 cases, and 1 with no value); Young's modulus 14% low and 20% (32 cases); index 7% high and 11% (18 cases); dielectric constant κ 4% high and 24% (8 cases, and 2 with no value); Tauc gap 22% low and 29% (27 cases). Over amorphous materials of all sorts, they were 1% high and 2% for 50 bond lengths, and 1% high and 13% for 53 coordination numbers. Between like materials the Tauc gap did no better than predicting no change. There were too few cases to judge dielectric constant κ. No formation energy or thermal conductivity was compared.", "properties": {"density": {"bar": "met", "least_change_taken_as_resolved": "10%"}, "Young's modulus": {"bar": "missed, with an error in a change of 20%, against a bar of 13% and 44% for predicting no change", "least_change_taken_as_resolved": "22%"}, "refractive index": {"bar": "missed, with an error in a change of 11%, against a bar of 3.5% and 22% for predicting no change", "least_change_taken_as_resolved": "13%"}, "mean bond length": {"bar": "missed, with an error in a change of 2.7% among films, against a bar of 2% and 22% for predicting no change", "least_change_taken_as_resolved": "4%"}, "mean coordination number": {"bar": "missed, with an error in a change of 13% (15% among films), against a bar of 10% and 69% for predicting no change", "least_change_taken_as_resolved": "17%"}}, "failed": {"Tauc gap, between like materials": "an error in a change of 29%, against a bar of 9% and 24% for predicting no change"}}, "atoms_in_the_cell": {"Se": 94, "Sn": 6}, "density_g_per_cm3": 4.3, "youngs_modulus_gpa": 10.505, "mean_coordination": 2.16, "mean_bond_length_angstrom": 2.404, "formation_energy_ev_per_atom": 0.033, "static_dielectric_constant": 9.259, "refractive_index": 2.67, "tauc_gap_ev": 1.375, "bulk_modulus_gpa": 9.65, "shear_modulus_gpa": 3.984, "electronic_dielectric_constant": 6.989, "hse06_gap_between_levels_at_gamma_ev": 1.703, "failures": [], "structure_from_the_learned_potential": {"cubic_cell_side_angstrom": 14.54, "positions_angstrom": {"Se": [[4.458, 1.562, 11.984], [11.459, 10.207, 13.689], [13.592, 3.433, 5.843], [2.725, 8.269, 5.279], [6.194, 8.382, 10.115], [6.366, 11.515, 7.137], [11.516, 8.886, 1.94], [11.883, 14.134, 8.435], [4.489, 8.572, 8.495], [5.394, 5.199, 5.365], [5.266, 10.936, 5.079], [13.598, 1.145, 2.755], [4.456, 3.595, 3.944], [8.578, 3.797, 4.704], [6.308, 13.686, 9.245], [8.404, 8.797, 5.814], [13.738, 13.003, 7.741], [6.029, 7.579, 0.865], [1.854, 0.683, 5.327], [13.795, 8.537, 1.181], [10.442, 12.786, 2.984], [6.911, 1.659, 2.24], [3.283, 10.614, 8.117], [6.292, 14.269, 3.413], [12.464, 0.316, 10.677], [7.893, 0.259, 6.619], [11.92, 10.455, 5.056], [5.803, 0.427, 5.594], [4.966, 4.594, 14.459], [2.111, 3.672, 11.156], [7.679, 0.554, 10.683], [10.916, 6.466, 7.073], [5.047, 8.616, 4.925], [1.76, 9.939, 3.952], [5.972, 4.3, 10.399], [2.859, 13.141, 5.647], [5.283, 12.276, 10.772], [14.526, 7.269, 11.183], [7.939, 3.215, 13.9], [0.018, 2.171, 8.533], [3.735, 8.153, 1.326], [8.356, 12.463, 6.397], [3.281, 11.76, 1.077], [4.051, 5.227, 7.295], [1.029, 11.606, 5.432], [2.371, 4.379, 3.265], [8.303, 8.96, 9.27], [3.109, 13.188, 10.549], [0.97, 5.924, 14.209], [6.622, 11.222, 13.838], [8.96, 6.81, 14.111], [9.864, 13.867, 0.979], [13.507, 10.698, 8.369], [13.138, 0.216, 4.847], [8.4, 10.669, 10.979], [11.444, 10.284, 7.324], [4.638, 3.419, 8.677], [13.887, 7.634, 8.981], [9.055, 2.322, 2.893], [7.847, 6.316, 12.134], [12.015, 10.317, 11.406], [6.53, 0.547, 12.683], [11.592, 8.201, 4.19], [8.908, 8.478, 3.546], [0.187, 0.732, 10.464], [8.133, 10.767, 1.005], [2.26, 7.748, 10.349], [10.809, 14.319, 4.726], [2.789, 0.475, 13.208], [11.3, 5.145, 3.237], [8.574, 6.68, 6.877], [12.936, 2.964, 13.418], [11.795, 14.323, 14.238], [14.387, 5.663, 5.863], [3.691, 7.574, 12.136], [10.551, 2.649, 7.931], [9.634, 2.548, 12.411], [0.907, 6.126, 7.859], [11.885, 5.519, 10.903], [2.237, 1.976, 0.413], [0.6, 12.255, 12.916], [14.521, 7.174, 2.897], [8.924, 4.654, 0.859], [0.595, 14.04, 1.996], [2.022, 11.156, 9.991], [12.169, 5.157, 13.198], [2.05, 10.701, 13.912], [5.067, 12.843, 14.54], [10.374, 11.78, 10.566], [14.079, 11.989, 2.293], [13.453, 5.102, 2.373], [8.625, 3.808, 8.573], [2.041, 1.824, 7.427], [6.737, 9.311, 2.309]], "Sn": [[13.066, 12.087, 14.463], [11.045, 4.183, 5.766], [9.465, 4.657, 10.886], [3.007, 5.719, 1.163], [4.114, 5.014, 12.076], [0.893, 3.521, 13.399]]}}, "structure_relaxed_by_dft": {"cubic_cell_side_angstrom": 14.646, "positions_angstrom": {"Se": [[4.556, 1.496, 12.243], [11.406, 10.226, 13.924], [13.634, 3.45, 6.034], [2.701, 8.428, 5.386], [6.252, 8.648, 10.223], [6.35, 11.65, 7.214], [11.623, 8.982, 1.984], [11.956, 14.227, 8.528], [4.527, 8.778, 8.646], [5.386, 5.277, 5.439], [5.276, 11.068, 5.153], [13.603, 1.147, 2.771], [4.448, 3.626, 4.061], [8.7, 4.182, 4.639], [6.373, 13.82, 9.314], [8.491, 8.882, 5.875], [13.822, 13.173, 7.775], [6.008, 7.517, 1.134], [1.761, 0.755, 5.434], [13.889, 8.599, 1.208], [10.489, 12.609, 2.888], [7.165, 1.897, 2.23], [3.265, 10.77, 8.183], [6.548, 14.552, 3.315], [12.554, 0.318, 10.79], [8.005, 0.222, 6.62], [11.946, 10.563, 5.101], [5.97, 0.494, 5.509], [5.006, 4.66, 14.616], [2.22, 3.727, 11.303], [7.655, 0.663, 10.837], [10.919, 6.48, 7.257], [5.049, 8.736, 5.089], [1.741, 10.043, 3.996], [5.984, 4.532, 10.501], [2.858, 13.346, 5.471], [5.306, 12.434, 10.806], [0.054, 7.16, 11.279], [8.031, 3.484, 13.913], [0.19, 2.163, 8.777], [3.715, 8.136, 1.444], [8.381, 12.5, 6.449], [3.07, 11.737, 0.914], [4.042, 5.311, 7.367], [1.051, 11.746, 5.432], [2.37, 4.442, 3.358], [8.336, 9.232, 9.296], [3.127, 13.351, 10.707], [0.951, 5.953, 14.335], [6.418, 10.887, 13.904], [9.353, 6.963, 13.852], [9.85, 13.693, 0.902], [13.663, 10.846, 8.341], [13.062, 0.097, 4.784], [8.625, 11.019, 10.88], [11.555, 10.397, 7.41], [4.681, 3.557, 8.795], [14.163, 7.724, 9.08], [9.271, 2.569, 2.951], [8.07, 6.44, 12.011], [12.063, 9.792, 11.714], [6.635, 0.355, 12.854], [11.731, 8.307, 4.267], [9.021, 8.528, 3.622], [0.183, 0.548, 10.587], [7.977, 10.734, 0.961], [2.292, 7.858, 10.54], [10.759, 14.251, 4.544], [2.832, 0.485, 13.438], [11.475, 5.229, 3.351], [8.6, 6.748, 6.929], [13.142, 2.921, 13.434], [11.774, 14.374, 14.368], [14.53, 5.624, 5.907], [3.74, 7.697, 12.346], [10.498, 2.623, 7.897], [9.719, 2.621, 12.499], [0.924, 6.143, 7.906], [12.033, 5.374, 10.817], [2.284, 2.046, 0.524], [0.434, 12.3, 12.897], [0.016, 7.254, 2.938], [9.074, 4.941, 0.683], [0.505, 14.17, 1.914], [2.016, 11.337, 10.039], [12.312, 5.095, 13.133], [1.823, 10.673, 13.882], [4.924, 12.639, 14.426], [10.857, 11.489, 10.572], [14.144, 12.095, 2.221], [13.661, 5.147, 2.489], [8.578, 3.75, 8.612], [2.134, 1.723, 7.592], [6.755, 9.302, 2.495]], "Sn": [[13.074, 12.155, 14.514], [11.11, 4.263, 5.86], [9.574, 4.619, 10.848], [2.987, 5.698, 1.189], [4.149, 5.152, 12.231], [0.974, 3.54, 13.531]]}}, "run_times": ["melt and quench on a learned NEP in LAMMPS, and an anneal on PET-MAD-S 1.6, 6 runs (100 atoms): 652 to 1,122 s each on 4 vCPUs (AMD EPYC, Intel Xeon).", "r²SCAN+rVV10 relaxation in VASP, 6 runs (100 atoms): 665 to 2,803 s each on 16 vCPUs (AMD EPYC).", "r²SCAN response to a field in VASP, 4 runs (100 atoms): 1,086 to 2,919 s each on 16 vCPUs (AMD EPYC, Intel Xeon).", "r²SCAN+rVV10 force constants in VASP, 4 runs (100 atoms): 494 to 784 s each on 16 vCPUs (AMD EPYC, Intel Xeon).", "r²SCAN+rVV10 elastic constants in VASP, 6 runs (100 atoms): 720 to 1,151 s each on 16 vCPUs (AMD EPYC, Intel Xeon).", "HSE06 levels in VASP, 4 runs (100 atoms): 161 to 233 s each on 16 vCPUs (Intel Xeon).", "r²SCAN optical spectrum in VASP, 4 runs (100 atoms): 527 to 688 s each on 16 vCPUs (AMD EPYC, Intel Xeon)."]}